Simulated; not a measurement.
{"material": "amorphous Ni₅₂Hf₃₅Al₁₃", "family": "amorphous metals", "design": {"base": "Ni", "second": "Hf", "second_percent": 35, "third": "Al", "third_percent": 13, "fourth": null, "fourth_percent": 0}, "nominal_atomic_percent": {"Al": 13.0, "Hf": 35.0, "Ni": 52.0}, "method": "One cell of this glass, which learned potentials quenched from the melt and DFT then relaxed. One cell's values scatter about the glass's. So fast a quench leaves more disorder than a real glass has, and the composition may really crystallise or unmix. VASP then calculated the cells in r²SCAN at one k-point, without spin. A cell counts as relaxed if no force is over 0.15 eV/Å. For the moduli, our DFT code relaxed the atoms of this cell further, to a tolerance of 0.01 eV/Å, in r²SCAN at one k-point, at VASP's volume and with spin treated as in VASP. No atom moved by more than 0.06 Å. Our DFT code then relaxed the atoms again under each of six strains, at ±1%. A cell gives no moduli if an atom then moves by over 0.15 Å. One k-point is coarse for a metal, so a finer mesh could move the moduli either way. The moduli are Voigt's averages, an upper bound. Neighbours are counted within the mean of their solid-angle shells, and their means are over the atoms. The mean bond length is over all those pairs. The check against measurements used each kind of bond's median instead, and not this mean. The formation energy is from the elements' crystals and molecules, whose runs had their own cutoff and k-meshes, with no correction.", "check_against_measurements": {"summary": "Against measurements on amorphous metals, this method's mean error, and its root-mean-square error in a change, were: density 3% high and 9% (31 cases); Young's modulus 9% low and 17% (58 cases, and 2 with no value). Over amorphous materials of all sorts, they were 1% high and 2% for 50 bond lengths, and 1% high and 13% for 53 coordination numbers. No formation energy or thermal conductivity was compared. Magnetisations were compared almost only for alloys rich in Fe, Co and Ni. The spins start parallel, so a dilute alloy can keep a moment here and really be no ferromagnet, as Co₄₅Y₅₅ did, with 0.12 T. Moduli for which DFT relaxed the atoms under strain, as here, weren't compared with measurements. In those that were, a learned potential proposed how the atoms shift, which relaxes them less fully, and so gives stiffer values. So this record's method is probably further below measured moduli, on average, than that comparison shows.", "properties": {"density": {"bar": "missed, with an error in a change of 9%, against a bar of 5.5% and 80% for predicting no change", "least_change_taken_as_resolved": "10%"}, "Young's modulus": {"bar": "unchecked", "least_change_taken_as_resolved": "22%"}}}, "atoms_in_the_cell": {"Al": 12, "Hf": 34, "Ni": 50}, "density_g_per_cm3": 10.906, "youngs_modulus_gpa": 85.272, "mean_coordination": 11.875, "mean_bond_length_angstrom": 2.783, "formation_energy_ev_per_atom": -0.424, "bulk_modulus_gpa": 161.285, "shear_modulus_gpa": 30.198, "failures": [], "structure_from_the_learned_potential": {"cubic_cell_side_angstrom": 11.264, "positions_angstrom": {"Al": [[6.613, 0.446, 1.876], [10.105, 5.952, 5.258], [2.293, 10.244, 1.348], [5.123, 4.745, 10.965], [0.528, 10.371, 8.231], [1.019, 3.754, 9.591], [5.772, 6.131, 8.38], [5.399, 4.923, 4.723], [8.306, 9.257, 6.404], [1.582, 2.238, 4.91], [7.056, 2.093, 7.335], [4.021, 5.057, 2.421]], "Hf": [[2.316, 6.549, 4.291], [6.656, 3.979, 2.169], [4.008, 10.226, 9.41], [10.9, 0.877, 10.23], [4.424, 10.294, 3.603], [5.912, 7.189, 3.199], [4.558, 3.539, 7.061], [9.512, 0.588, 7.276], [9.86, 2.979, 5.452], [0.147, 8.696, 10.61], [1.056, 10.469, 3.982], [9.1, 3.193, 9.035], [7.409, 0.37, 4.72], [2.319, 9.366, 6.355], [5.835, 2.008, 10.654], [6.952, 8.69, 8.933], [7.621, 4.912, 6.681], [9.822, 4.419, 2.537], [7.275, 6.849, 0.326], [10.121, 5.51, 10.928], [2.402, 1.695, 0.033], [9.599, 8.854, 3.624], [1.615, 6.483, 1.074], [8.629, 9.971, 0.112], [10.891, 7.752, 7.511], [8.741, 2.092, 0.686], [4.524, 2.204, 3.749], [1.695, 3.677, 2.378], [5.213, 9.19, 0.866], [2.331, 1.427, 7.997], [3.103, 6.01, 9.248], [1.276, 4.638, 6.812], [5.319, 10.089, 6.555], [11.025, 1.486, 2.519]], "Ni": [[9.462, 9.784, 8.718], [8.032, 5.623, 9.277], [7.607, 4.189, 11.118], [6.344, 3.855, 8.924], [6.24, 7.467, 6.384], [2.831, 8.413, 11.166], [4.286, 2.896, 1.29], [7.981, 4.819, 4.211], [3.111, 0.389, 5.374], [0.668, 6.268, 9.317], [0.412, 7.949, 4.962], [5.26, 1.231, 5.952], [9.17, 7.632, 9.859], [3.338, 8.183, 2.533], [8.056, 7.139, 4.952], [9.98, 0.463, 4.614], [10.995, 10.531, 1.225], [3.04, 4.179, 4.831], [6.276, 10.847, 10.489], [8.331, 0.802, 9.73], [4.369, 6.701, 0.814], [9.874, 7.751, 1.137], [8.882, 11.217, 2.467], [8.454, 7.121, 7.501], [4.251, 8.065, 7.683], [0.001, 2.536, 7.696], [2.66, 4.408, 0.116], [4.934, 1.169, 8.398], [3.717, 3.203, 9.487], [4.371, 0.382, 1.183], [4.292, 8.083, 5.098], [2.462, 1.079, 2.705], [6.768, 2.943, 5.022], [0.693, 0.559, 6.247], [2.024, 8.492, 8.834], [0.773, 8.548, 2.275], [4.9, 7.706, 10.013], [0.465, 4.377, 4.36], [2.067, 6.975, 6.941], [8.423, 6.567, 2.625], [10.145, 5.137, 7.809], [8.424, 2.296, 3.267], [4.119, 5.938, 6.463], [1.763, 10.704, 10.289], [11.194, 3.15, 0.427], [10.652, 9.853, 6.044], [6.706, 9.175, 4.581], [11.149, 6.466, 3.014], [7.08, 11.034, 7.993], [7.391, 9.057, 2.193]]}}, "structure_relaxed_by_dft": {"cubic_cell_side_angstrom": 11.24, "positions_angstrom": {"Al": [[6.64, 0.445, 1.858], [10.103, 5.929, 5.253], [2.364, 10.155, 1.322], [5.135, 4.744, 10.853], [0.51, 10.344, 8.171], [1.03, 3.671, 9.518], [5.778, 6.075, 8.354], [5.409, 4.92, 4.71], [8.257, 9.257, 6.445], [1.595, 2.235, 4.899], [6.962, 2.035, 7.251], [3.999, 5.089, 2.516]], "Hf": [[2.286, 6.55, 4.339], [6.596, 3.974, 2.107], [4.09, 10.225, 9.452], [10.913, 0.932, 10.133], [4.413, 10.252, 3.638], [5.922, 7.207, 3.174], [4.526, 3.568, 7.036], [9.403, 0.555, 7.248], [9.866, 2.97, 5.407], [0.205, 8.681, 10.589], [0.974, 10.48, 3.983], [8.987, 3.121, 8.986], [7.322, 0.333, 4.622], [2.334, 9.332, 6.33], [5.804, 1.941, 10.566], [6.94, 8.634, 8.961], [7.64, 4.879, 6.645], [9.757, 4.512, 2.494], [7.314, 6.785, 0.346], [10.146, 5.396, 10.799], [2.426, 1.638, 0.019], [9.495, 8.849, 3.654], [1.575, 6.509, 1.11], [8.761, 9.889, 0.215], [10.876, 7.736, 7.492], [8.768, 2.106, 0.674], [4.481, 2.189, 3.629], [1.708, 3.689, 2.336], [5.162, 9.158, 0.896], [2.305, 1.404, 7.951], [3.106, 5.975, 9.195], [1.252, 4.607, 6.77], [5.312, 10.124, 6.604], [10.954, 1.616, 2.598]], "Ni": [[9.46, 9.74, 8.741], [8.025, 5.612, 9.232], [7.572, 4.156, 11.052], [6.352, 3.821, 8.857], [6.252, 7.504, 6.459], [2.871, 8.311, 11.084], [4.204, 3.028, 1.185], [7.887, 4.851, 4.144], [3.046, 0.346, 5.373], [0.702, 6.251, 9.25], [0.406, 7.995, 4.958], [5.15, 1.259, 5.827], [9.198, 7.609, 9.896], [3.353, 8.091, 2.546], [8.025, 7.12, 4.998], [9.888, 0.487, 4.648], [11.161, 10.709, 1.157], [3.062, 4.16, 4.836], [6.391, 10.79, 10.669], [8.395, 0.716, 9.781], [4.436, 6.632, 0.86], [10.021, 7.439, 1.075], [8.957, 11.211, 2.432], [8.462, 7.089, 7.505], [4.267, 8.084, 7.732], [11.19, 2.508, 7.677], [2.544, 4.438, 0.037], [4.849, 1.202, 8.321], [3.701, 3.196, 9.456], [4.373, 0.452, 1.221], [4.327, 8.076, 5.124], [2.375, 1.062, 2.655], [6.729, 2.939, 4.978], [0.61, 0.586, 6.23], [2.023, 8.489, 8.795], [0.713, 8.588, 2.258], [4.956, 7.57, 10.048], [0.46, 4.335, 4.305], [2.047, 6.935, 6.93], [8.432, 6.692, 2.668], [10.126, 5.064, 7.774], [8.369, 2.317, 3.24], [4.157, 5.968, 6.459], [1.767, 10.678, 10.212], [11.21, 3.167, 0.453], [10.555, 9.826, 6.045], [6.644, 9.119, 4.674], [11.158, 6.482, 3.056], [6.976, 11.033, 8.198], [7.282, 9.241, 2.289]]}}, "run_times": ["melt and quench on the learned potential PET-MAD-S 1.6, 6 runs (96 to 104 atoms): 3,994 to 4,606 s each on 4 vCPUs (Intel Xeon).", "tight r²SCAN relaxation in our DFT code, 6 runs (96 to 104 atoms): 42 to 99 s each on 16 vCPUs (AMD EPYC).", "r²SCAN relaxations in our DFT code at a strain of each sign, 26 runs (96 to 104 atoms): 66 to 294 s each on 16 vCPUs (AMD EPYC, Intel Xeon)."]}